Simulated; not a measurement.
{"material": "amorphous SiO₂/largely crystalline HfO₂ with an oxide layer of 75% In and 25% Mg", "family": "dipole layers between amorphous silica and largely crystalline hafnia", "design": {"dopant": "Mg", "codopant": "In", "share": 75}, "added_cations_1e14_per_cm2": {"In": 5.44, "Mg": 1.81}, "method": "Learned potentials made this structure. NEP89 quenched the two films, and PET-MAD relaxed them, and then, with every mass set to 25 u, melted the middle of the stack at 5000 K, held it at 3200 K for 4.5 ps, cooled it to 1400 K in 9 ps and then to 100 K, and relaxed it. r²SCAN at 500 eV (PAW, Γ point, dipole correction) then relaxed it for up to 12 steps, towards 0.12 eV/Å. Atoms tagged 0 stayed where the potentials put them, and those tagged 2 moved as one body. The undoped stacks' and crystalline oxides' values were calculated beforehand in the DFT code, with the same PAW files. A threshold shift is the vacuum step of a blank, which is the same stack with a layer of HfO₂, less this stack's.", "check_against_measurements": "This method missed its check: for six elements, differences between mean shifts were 0.32 V off, where 0.25 was allowed and predicting no change gives 0.44. That supports a large change's direction, and not its size. The other quantities are unchecked. No measured shift was compared for In.", "limits": "There is no silicon channel, gate metal or fixed charge, and the layer was put at the interface by hand. The potentials have no explicit long-range electrostatics. PET-MAD's energies favour large dipoles more than r²SCAN's do, so it probably exaggerates differences between layers. The slab's free faces can set its gap. The melt's height is fixed by an assumed volume for each oxide, which the added thickness mostly repeats.", "note": "This is one small glass. Its step scatters from glass to glass by 0.6 to 1.2 V, depending on the layer, so only the mean of many is a prediction. A state's shares are as the DFT code divides it among the atoms, and another division would give other shares.", "zero_of_the_shifts": "The blank only adds HfO₂ to HfO₂, which should shift nothing, yet its vacuum step lies 0.26 ± 0.05 V from that of the stack with no layer, for an unknown cause. So the zero of these shifts is unsure by about that much, and those from the blank were mostly more negative than the measured ones.", "threshold_shift_of_all_cells_V": {"mean": -0.276, "standard_error": 0.065, "cells": 128, "mean_from_the_stack_with_no_layer": -0.012}, "r2SCAN": {"vacuum_step_hafnia_less_silica_eV": -1.626, "slab_gap_eV": 3.344, "highest_filled_state_shares": {"Si": 0.0, "O": 0.96, "Hf": 0.02, "Mg": 0.0, "In": 0.02}, "lowest_empty_state_shares": {"Si": 0.02, "O": 0.54, "Hf": 0.12, "Mg": 0.01, "In": 0.3}, "threshold_shift_V": 0.152, "largest_force_left_eV_per_angstrom": 0.093, "dopants": {"In": {"effective_coordination_number": 4.65, "oxygen_bond_angstrom": 2.113, "share_of_its_oxygens_on_Si": 0.28, "share_of_its_oxygens_on_Hf": 0.72}, "Mg": {"effective_coordination_number": 3.71, "oxygen_bond_angstrom": 2.024, "share_of_its_oxygens_on_Si": 0.62, "share_of_its_oxygens_on_Hf": 0.25}}, "Si_O_Si_bridges": 42, "oxygens_on_one_Si": 12, "O_O_bonds": 0}, "structure_from_the_learned_potentials": {"cell_angstrom": [10.5, 10.5, 29.0], "elements": "Si Si O O O O O Si O O Si O O O Si O O O Si O O Si Si O O O O Si O O O O Si O Si O Si O Si O O O O O Si O Si Si Si O O Si Si O O O O O O Si O O O O O Si O Si Si O Si O O O O Hf O Hf Hf Hf O O O O O O Hf Hf Hf O O O Hf Hf Hf O O O O O Hf O O O O Hf Hf O O Hf O Hf O O O Hf Hf O O O Hf Hf O O Hf O Hf Hf O Hf O Hf O O O O O O O O O O O O O O O O Mg O O In Mg In O O In O In O In O In", "tags": "0001110101000000110010010001101100011110110111111000000001011011000101102221221221121121121221121121222211112222121212121211112221221111111122221111111111111111111", "positions_angstrom": [[7.484, 8.54, 6.393], [7.099, 0.85, 6.382], [1.597, 6.34, 6.051], [5.258, 1.173, 12.836], [5.326, 4.905, 12.311], [7.945, 8.577, 11.023], [4.735, 9.194, 9.06], [1.614, 7.891, 11.447], [6.748, 2.186, 5.516], [7.947, 0.509, 11.933], [2.865, 2.581, 6.518], [6.34, 3.605, 7.626], [8.898, 7.745, 6.44], [1.711, 3.65, 6.082], [1.023, 4.974, 6.693], [5.766, 0.5, 7.282], [5.297, 7.325, 13.215], [0.83, 3.978, 17.418], [5.43, 6.338, 6.157], [4.28, 2.982, 5.878], [6.743, 2.831, 11.558], [6.027, 9.98, 8.532], [9.657, 0.68, 8.212], [10.357, 2.057, 11.635], [5.428, 6.012, 7.772], [2.886, 7.628, 8.008], [1.308, 4.886, 8.295], [6.156, 5.933, 13.289], [1.181, 6.514, 10.679], [9.919, 5.189, 6.501], [6.714, 0.182, 9.794], [3.988, 8.935, 14.736], [6.574, 5.019, 8.409], [10.076, 2.051, 9.006], [5.82, 3.424, 6.085], [1.842, 2.908, 10.303], [6.859, 1.566, 12.538], [3.953, 6.495, 16.431], [4.024, 8.307, 13.224], [6.456, 7.503, 5.727], [3.857, 1.1, 10.401], [10.204, 4.462, 10.159], [7.07, 8.876, 7.941], [2.653, 7.59, 12.675], [5.738, 4.016, 11.054], [6.581, 4.878, 9.985], [10.25, 3.998, 16.19], [3.958, 0.574, 11.954], [8.029, 10.085, 10.549], [3.097, 2.569, 8.118], [2.08, 8.963, 5.922], [1.762, 10.338, 6.752], [2.645, 7.499, 6.403], [8.332, 1.097, 7.402], [2.472, 10.2, 8.196], [7.482, 9.965, 5.582], [10.321, 6.966, 8.452], [2.398, 8.796, 10.342], [4.007, 6.961, 5.714], [0.486, 5.728, 9.438], [2.534, 1.001, 12.597], [2.395, 1.121, 5.998], [9.296, 10.223, 9.502], [4.408, 3.554, 10.254], [0.201, 0.15, 7.082], [9.241, 6.435, 7.33], [7.943, 5.784, 8.022], [0.191, 2.863, 10.3], [3.154, 8.936, 8.93], [0.327, 8.738, 11.997], [3.283, 2.513, 9.73], [5.884, 4.93, 5.429], [5.478, 4.169, 21.554], [5.481, 7.67, 21.548], [8.006, 0.676, 21.748], [0.111, 7.954, 19.37], [8.003, 7.674, 21.745], [4.222, 0.67, 23.132], [7.929, 2.833, 18.32], [9.472, 4.172, 23.143], [2.752, 7.666, 21.739], [7.294, 1.719, 14.12], [6.355, 7.714, 17.633], [0.231, 0.682, 21.55], [8.919, 3.013, 16.5], [1.11, 7.359, 17.776], [4.223, 4.168, 23.137], [4.529, 4.506, 15.816], [10.186, 7.46, 15.972], [5.512, 2.422, 23.511], [4.343, 0.035, 17.571], [0.228, 4.17, 21.56], [9.472, 7.673, 23.132], [4.724, 8.645, 16.564], [0.312, 4.022, 19.397], [3.072, 2.416, 23.566], [1.476, 0.814, 17.715], [3.799, 8.085, 18.408], [0.264, 9.424, 23.494], [6.388, 9.762, 16.056], [1.64, 9.42, 22.027], [0.23, 7.668, 21.55], [2.756, 0.673, 21.741], [3.073, 9.418, 23.552], [1.233, 5.861, 19.81], [0.408, 0.683, 19.395], [5.092, 4.094, 19.379], [3.14, 4.025, 14.602], [8.322, 5.928, 23.565], [9.475, 0.674, 23.135], [5.483, 0.68, 21.552], [1.636, 2.42, 22.04], [4.264, 9.505, 12.135], [5.511, 9.421, 23.499], [4.11, 5.888, 19.652], [6.888, 5.922, 22.037], [3.363, 1.804, 17.352], [8.003, 4.173, 21.757], [4.236, 2.242, 19.21], [3.073, 5.923, 23.563], [5.408, 7.571, 19.514], [6.89, 9.424, 22.035], [9.568, 2.215, 19.251], [9.762, 5.512, 15.967], [7.92, 9.597, 17.455], [6.679, 2.651, 19.928], [4.221, 7.667, 23.127], [1.636, 5.917, 22.039], [8.325, 9.423, 23.563], [2.828, 6.256, 18.093], [0.262, 5.924, 23.511], [6.888, 2.424, 22.042], [9.015, 7.653, 17.746], [8.971, 8.062, 14.626], [6.471, 9.343, 19.815], [4.941, 2.493, 16.209], [6.686, 6.008, 19.872], [6.029, 5.298, 14.787], [1.402, 9.367, 19.914], [1.49, 2.441, 19.944], [8.324, 2.422, 23.571], [5.512, 5.921, 23.504], [0.264, 2.42, 23.514], [2.752, 4.169, 21.754], [9.353, 10.351, 16.34], [9.496, 9.692, 19.077], [3.566, 4.226, 17.765], [0.339, 0.712, 14.11], [5.678, 0.978, 15.195], [2.771, 1.166, 15.504], [1.267, 8.387, 15.383], [9.177, 1.537, 14.927], [0.575, 0.328, 12.208], [7.679, 6.022, 17.925], [7.274, 0.931, 18.0], [6.403, 4.319, 17.79], [5.581, 0.682, 19.356], [8.981, 4.659, 18.81], [8.817, 7.792, 12.643], [7.659, 6.122, 12.799], [1.972, 2.436, 14.04], [0.207, 3.252, 14.83], [1.196, 10.318, 15.819]]}, "structure_after_r2SCAN": {"cell_angstrom": [10.5, 10.5, 29.0], "elements": "Si Si O O O O O Si O O Si O O O Si O O O Si O O Si Si O O O O Si O O O O Si O Si O Si O Si O O O O O Si O Si Si Si O O Si Si O O O O O O Si O O O O O Si O Si Si O Si O O O O Hf O Hf Hf Hf O O O O O O Hf Hf Hf O O O Hf Hf Hf O O O O O Hf O O O O Hf Hf O O Hf O Hf O O O Hf Hf O O O Hf Hf O O Hf O Hf Hf O Hf O Hf O O O O O O O O O O O O O O O O Mg O O In Mg In O O In O In O In O In", "tags": "0001110101000000110010010001101100011110110111111000000001011011000101102221221221121121121221121121222211112222121212121211112221221111111122221111111111111111111", "positions_angstrom": [[7.484, 8.54, 6.393], [7.099, 0.85, 6.382], [1.597, 6.34, 6.051], [5.175, 1.131, 12.718], [5.355, 4.894, 12.336], [7.892, 8.594, 10.993], [4.735, 9.194, 9.06], [1.578, 7.841, 11.386], [6.748, 2.186, 5.516], [7.924, 0.534, 11.901], [2.865, 2.581, 6.518], [6.34, 3.605, 7.626], [8.898, 7.745, 6.44], [1.711, 3.65, 6.082], [1.023, 4.974, 6.693], [5.766, 0.5, 7.282], [5.308, 7.36, 13.155], [0.579, 4.087, 17.156], [5.43, 6.338, 6.157], [4.28, 2.982, 5.878], [6.675, 2.805, 11.438], [6.027, 9.98, 8.532], [9.657, 0.68, 8.212], [10.429, 2.108, 11.652], [5.428, 6.012, 7.772], [2.886, 7.628, 8.008], [1.308, 4.886, 8.295], [6.166, 5.967, 13.281], [1.198, 6.453, 10.646], [9.919, 5.189, 6.501], [6.711, 0.214, 9.771], [3.808, 9.033, 14.484], [6.574, 5.019, 8.409], [10.076, 2.051, 9.006], [5.82, 3.424, 6.085], [1.844, 2.938, 10.29], [6.767, 1.564, 12.438], [3.668, 6.508, 16.139], [4.012, 8.305, 13.046], [6.456, 7.503, 5.727], [3.884, 1.126, 10.298], [10.167, 4.458, 10.125], [7.07, 8.876, 7.941], [2.672, 7.529, 12.544], [5.708, 4.049, 11.033], [6.554, 4.926, 9.987], [10.063, 4.05, 15.877], [3.918, 0.502, 11.806], [8.007, 10.097, 10.526], [3.097, 2.569, 8.118], [2.08, 8.963, 5.922], [1.762, 10.338, 6.752], [2.645, 7.499, 6.403], [8.332, 1.097, 7.402], [2.472, 10.2, 8.196], [7.482, 9.965, 5.582], [10.321, 6.966, 8.452], [2.314, 8.81, 10.299], [4.007, 6.961, 5.714], [0.467, 5.714, 9.416], [2.465, 0.833, 12.412], [2.395, 1.121, 5.998], [9.308, 10.234, 9.519], [4.357, 3.622, 10.262], [0.201, 0.15, 7.082], [9.241, 6.435, 7.33], [7.943, 5.784, 8.022], [0.197, 2.887, 10.278], [3.154, 8.936, 8.93], [0.267, 8.642, 11.942], [3.283, 2.55, 9.711], [5.884, 4.93, 5.429], [5.123, 4.223, 21.251], [5.126, 7.723, 21.244], [7.651, 0.729, 21.445], [-0.21, 8.002, 19.1], [7.648, 7.728, 21.442], [3.867, 0.723, 22.828], [7.621, 2.876, 17.959], [9.117, 4.225, 22.84], [2.397, 7.72, 21.435], [7.143, 1.786, 14.006], [6.053, 7.76, 17.362], [-0.124, 0.736, 21.247], [8.696, 3.14, 16.194], [0.824, 7.433, 17.508], [3.868, 4.221, 22.834], [4.326, 4.531, 15.554], [10.03, 7.469, 15.764], [5.157, 2.475, 23.208], [4.076, 0.09, 17.262], [-0.128, 4.223, 21.257], [9.117, 7.726, 22.829], [4.488, 8.731, 16.316], [-0.04, 4.085, 19.108], [2.717, 2.469, 23.263], [1.231, 0.87, 17.439], [3.487, 8.118, 18.108], [-0.092, 9.478, 23.191], [6.164, 9.801, 15.767], [1.285, 9.474, 21.724], [-0.125, 7.722, 21.246], [2.401, 0.726, 21.438], [2.718, 9.471, 23.249], [0.897, 5.923, 19.522], [0.091, 0.743, 19.073], [4.79, 4.12, 19.089], [3.017, 3.994, 14.263], [7.967, 5.981, 23.262], [9.12, 0.727, 22.832], [5.128, 0.733, 21.249], [1.281, 2.473, 21.737], [4.31, 9.444, 11.911], [5.156, 9.474, 23.196], [3.792, 5.912, 19.328], [6.533, 5.976, 21.734], [3.081, 1.916, 17.062], [7.648, 4.226, 21.454], [3.94, 2.272, 18.943], [2.718, 5.976, 23.26], [5.084, 7.609, 19.225], [6.536, 9.478, 21.732], [9.252, 2.285, 18.918], [9.698, 5.562, 15.484], [7.746, 9.657, 17.073], [6.389, 2.712, 19.606], [3.866, 7.72, 22.824], [1.28, 5.97, 21.736], [7.97, 9.476, 23.26], [2.538, 6.284, 17.771], [-0.093, 5.978, 23.208], [6.533, 2.477, 21.739], [8.742, 7.673, 17.466], [8.676, 8.264, 14.614], [6.124, 9.379, 19.559], [4.734, 2.535, 15.976], [6.361, 6.047, 19.574], [5.983, 5.397, 14.796], [1.068, 9.428, 19.62], [1.148, 2.502, 19.644], [7.969, 2.476, 23.268], [5.156, 5.974, 23.2], [-0.091, 2.473, 23.211], [2.397, 4.222, 21.451], [9.2, 10.538, 16.141], [9.18, 9.738, 18.787], [3.284, 4.222, 17.435], [0.18, 0.65, 13.864], [5.47, 1.027, 14.98], [2.545, 1.264, 15.222], [1.078, 8.392, 15.08], [9.071, 1.586, 14.662], [0.529, 0.227, 12.025], [7.327, 6.074, 17.588], [7.012, 0.956, 17.689], [6.077, 4.357, 17.487], [5.307, 0.715, 19.026], [8.656, 4.731, 18.466], [8.747, 7.84, 12.634], [7.674, 6.123, 12.793], [1.772, 2.448, 13.643], [0.072, 3.216, 14.592], [1.069, 10.328, 15.55]]}, "run_times": ["melt and quench of 2 cells with the learned potential PET-MAD, 64 runs (163 atoms): 2,043 to 5,865 s each on 4 vCPUs (AMD EPYC, Intel Xeon).", "r²SCAN relaxation, 128 runs (163 atoms): 87 to 713 s each on 16 vCPUs (AMD EPYC, Intel Xeon).", "HSE06 single point, 4 runs (163 atoms): 634 to 851 s each on 16 vCPUs (AMD EPYC, Intel Xeon)."]}